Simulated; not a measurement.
{"formula": "PdSe0.25S0.75", "space_group": "P4_2/m", "property": "random alloy", "of": {"alloy": "PdSe1-xSx", "x": 0.75}, "method": {"name": "r²SCAN on a special quasirandom cell of 96 atoms, at 0 K and without the entropy of mixing; the gap is HSE06's without spin–orbit coupling, self-consistent on one k-point, plus what a dense mesh adds in the end members, and with degenerate band edges averaged", "program": "The DFT code, and icet 4.0 for the arrangement", "known_error": "In our tests on nine compounds of Pd, Pt or Ir without moments, none an oxide, fluoride or chloride, HSE06 missed the measured gap by 0.3 eV on average, either way."}, "notes": ["The distances are means over each shared site's 4 nearest atoms."], "structure": {"cell": {"a": 6.554, "c": 6.716}, "sites": [["Pd", "2c", 0, 0.5, 0], ["Pd", "2e", 0, 0, 0.25], ["Pd", "4j", 0.4681, 0.258, 0], [{"Se": 0.25, "S": 0.75}, "8k", 0.1931, 0.3078, 0.2289]], "relaxed_in": "r²SCAN", "starting_structure": "one between the relaxed PdSe and PdS, both begun in the structure of PdSe, which is a calculated one from the Materials Project"}, "values": {"band_gap_eV": 0.64, "band_gap_with_spin_orbit_eV": null, "gap_type": "indirect", "valence_top_at": "X", "conduction_bottom_at": "Γ", "least_direct_gap_eV": 1.02, "bowing_at_this_x_eV": null, "end_members_gaps_in_this_structure_eV": {"PdSe": 0.28, "PdS": 0.85}, "mixing_energy_meV_per_atom": 6.7, "interaction_parameter_eV_per_shared_site": 0.071, "formation_energy_eV_per_atom": -0.441, "density_g_per_cm3": 6.92, "volume_Å3_per_atom": 18.03, "volume_above_vegards_law_percent": 0.0, "mean_nearest_neighbour_distances_Å": {"Pd–Se": 2.44, "Pd–S": 2.36}}, "ground_state": {"method": "r²SCAN", "program": "dft", "energy_above_hull_meV_per_atom": 7}, "notes_on_the_results": {"notes": ["The gap with spin–orbit coupling has no value, since an end member's gap in r²SCAN is too narrow for the coupling's change to be told. Taken as it stands, the coupling's change of 0.00 eV would give 0.64 eV.", "The bowing has no value, since PdSe's gap is so narrow that its bands may be inverted. Taken as they stand, the gaps would give 0.34 eV.", "The structure is the supercell's average, in PdSe's symmetry, and the atoms lie up to 0.16 Å from its sites. A learned potential took the relaxation's first steps, and DFT finished it.", "The formation energy is relative to fcc Pd (ferromagnetic in r²SCAN, unlike the real metal; the moments lower that metal by about 10 meV per Pd atom), orthorhombic S₈ and trigonal Se."]}, "run_times": {"this_property": ["r²SCAN single point, 5 runs (16 atoms): from 17 s (96 k-points, light settings) to 69 s (250 k-points) on 4 vCPUs, summing to 3.2 min.", "r²SCAN relaxation (16 atoms, 128 k-points, 5 steps): 43 s on 4 vCPUs (Intel Xeon 6975P-C).", "r²SCAN single point with band energies, 3 runs (16 atoms, 128 k-points): from 18 s (bands at 18 k-points) to 50 s (bands at 117 k-points) on 4 vCPUs, summing to 87 s.", "r²SCAN single point with band energies (16 atoms, 128 k-points, bands at 361 k-points): 4 s on one H100 GPU.", "The learned potential PET-MAD, first guess at the structure, which DFT may not use (16 atoms): 43 s on 4 vCPUs (AMD EPYC).", "r²SCAN single point, 6 runs (16 atoms): from 8 s (48 k-points, light settings) to 21 s (48 k-points) on 4 vCPUs (AMD EPYC), summing to 80 s.", "r²SCAN relaxation, 2 runs: 10 s (16 atoms, 96 k-points, 5 steps) and 1.8 min (96 atoms, 2×2×2 k-mesh, 4 steps) on 16 vCPUs (AMD EPYC).", "r²SCAN single point with band energies, 2 runs: 11 s (16 atoms, 96 k-points, bands at 87 k-points) and 28 s (96 atoms, 1 k-point, bands at 4 k-points) on 16 vCPUs (AMD EPYC).", "r²SCAN single point with band energies, 3 runs (16 atoms, bands at 6 k-points): from 7 s (6 k-points) to 11 s (96 k-points) on 4 vCPUs (AMD EPYC), summing to 28 s.", "The learned potential PET-MAD, relaxations of the shaken end members, with the choice of their supercell (96 atoms): 65 s on 4 vCPUs (AMD EPYC).", "HSE06 single point with band energies, 4 runs (16 atoms, bands at 6 k-points): from 30 s to 92 s (both of those: 54 k-points) on 16 vCPUs, summing to 3.4 min.", "icet and the learned potential PET-MAD, search for a special quasirandom structure, and its relaxation to start DFT from (96 atoms): 78 s on 4 vCPUs (AMD EPYC).", "r²SCAN+SOC single point with band energies (16 atoms, 6 k-points, bands at 6 k-points): 12 s on 16 vCPUs (AMD EPYC).", "r²SCAN+SOC single point with band energies (16 atoms, 6 k-points, bands at 6 k-points): 18 s on 4 vCPUs (AMD EPYC).", "HSE06 single point with unfolded bands (96 atoms, 1 k-point, bands at 3 k-points): 27 min on 32 vCPUs (AMD EPYC).", "Together these used 17 vCPU-hours and 4 s of an H100.", "Its runs, timed or not, include those on its pure end members."]}}